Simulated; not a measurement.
{"formula": "ZnSnN2", "space_group": "I-42d", "property": "band gap under pressure", "method": {"name": "r²SCAN, from cells of slightly less and more volume with the shape and atoms relaxed, at 0 K", "program": "dft", "known_error": "In our tests of r²SCAN on nine mostly stiff crystals without moments, the gap's dE/d ln V was on average 1.0 eV from the measured one and its dE/dP 7 meV per GPa, though a soft crystal's error per GPa can be many times that."}, "notes": ["The slopes leave out spin–orbit coupling, which can change them."], "caution": "The crystal's structure or ground state is in some doubt; see the notes after the results.", "values": {"gap_slope_with_pressure_meV_per_GPa": 16.0, "gap_slope_with_log_volume_eV": -2.42, "least_direct_gap_slope_with_log_volume_eV": -2.42, "hydrostatic_bulk_modulus_GPa": 151}, "structure": {"cell": {"a": 4.746, "c": 9.574}, "sites": [["Zn", "4a", 0, 0, 0], ["Sn", "4b", 0, 0, 0.5], ["N", "8d", 0.2469, 0.25, 0.125]], "relaxed_in": "r²SCAN", "starting_structure": "a calculated one from the Open Quantum Materials Database"}, "ground_state": {"method": "r²SCAN", "program": "dft", "energy_above_hull_meV_per_atom": 8, "band_gap_eV": 0.39, "band_gap_with_spin_orbit_eV": 0.38, "magnetic_order": "none"}, "notes_on_the_results": {"notes": ["With 1% less and more volume (steps of 0.01 in ln V), and the shape and atoms relaxed, the pressure changes by +1.55 and −1.48 GPa, which is a bulk modulus of 151 GPa. Each 1% of volume changes a by 0.37% and c by 0.27%.", "The r²SCAN gap changes by +24 meV when squeezed and by −24 meV when stretched, so dE/d ln V is −2.42 eV and dE/dP is 16.0 meV per GPa.", "The gap stays direct, so the least direct gap has nearly the same slope.", "The remaining notes are on the crystal's structure and ground state.", "The crystal lies 8 meV per atom above another structure of this formula, one from the Materials Project in space group Pna2_1.", "In r²SCAN, a gap as narrow as this crystal's is often half the real one, or less."]}, "run_times": {"this_property": ["r²SCAN relaxation in a fixed cell, 5 runs (8 atoms, 400 k-points): from 9 s (1 step) to 17 s (3 steps) on 4 vCPUs (AMD EPYC), summing to 68 s.", "r²SCAN single point with band energies, 3 runs (8 atoms, 200 k-points, bands at 39 k-points): 5 to 6 s each on 4 vCPUs (AMD EPYC), summing to 16 s.", "Together these used 5.6 vCPU-minutes."]}}